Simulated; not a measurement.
{"property": "capture of carriers at a defect's level", "host": "zinc-blende ZnSe", "formula": "ZnSe", "space_group": "F-43m", "defect": "Cr on a site of Zn", "symbol": "Cr_Zn", "level": "(0/-1)", "series": ["Capture at the levels of Cr_Zn in zinc-blende ZnSe", "Capture at the (0/-1) level of Cr_Zn in zinc-blende ZnSe, alone and with a neighbouring defect", "Capture at the (0/-1) level of defects on a site of Zn in zinc-blende ZnSe", "Capture at the (0/-1) level of Cr on a cation's site, in several hosts"], "method": "Every value is calculated by DFT, and not measured, in our plane-wave PAW DFT code. Each is under its method's name: the screened hybrid HSE06; DD-r²SCAN, which is r²SCAN with a share of 1/ε∞ = 0.156 of unscreened exact exchange; the middle-range hybrid HISS; or plain r²SCAN, whose gap is too narrow. The cell has 216 sites, on r²SCAN's lattice, with one mean-value k-point and smooth cutoffs centred on 390 eV (HSE06 and HISS) and 480 eV (DD-r²SCAN and r²SCAN). The defect's runs and the band edges take large frozen cores for Se. Each charge's start came from a search of many sites, shapes and spins in r²SCAN and HSE06. HSE06 relaxed those starts. To find two states that a downhill path joins, one charge's structure is then given the other charge and relaxed. Each method relaxed both states at those spins, and followed each along the line through the minima, with closed shells kept unpolarised. Lower electronic states were searched for at both minima's structures, and not at the other points. The points take a looser SCF tolerance than the default, which moved a test's energy by under 0.2 meV. Where the carrier leaves its orbital on the defect, the difference of the two curves is extended as a straight line. Levels have Kumagai and Oba's correction (Phys. Rev. B 89, 195205), and count from that method's own band edges. The ions beyond the cell are added, as a second vibration that a point charge displaces, to the relaxation energies, Huang–Rhys factors, light, barriers and cross-sections. Cross-sections follow Alkauskas, Yan and Van de Walle (Phys. Rev. B 90, 075202), on each method's anharmonic curves. All take HSE06's electron–phonon coupling with the bands within 26 meV of the edge, uncorrected for the cell's charge, and a point charge's Sommerfeld factor at HSE06's harmonic mean mass. That analysis is by our own code. There is no spin–orbit coupling, dispersion term, vibrational entropy or narrowing of the gap by vibrations.", "lab_check": {"result": "This kind missed most of the marks that were set before it was compared with measurements. Only its levels passed. The figures are HSE06's, mostly for Si, Ge and GaN, and no gate oxide or silicon nitride was checked.", "levels": "Passed in HSE06 and DD-r²SCAN, and missed in the other two. 55 of 57 were found, and missed by 0.13 eV on average (10% of the gap), and by up to 0.67. DD-r²SCAN's missed by 0.13, HISS's by 0.18 and r²SCAN's by 0.28. Differences within a host missed by 0.14 eV, which is 90% of their mean size, though those over 0.2 eV had the right sign in 93% of pairs. The only three in oxides (Ga₂O₃ and ZnO) were all about 0.4 eV too shallow (34 to 71% of their depth). HSE06's gaps of GaN and AlN are 8% too narrow, and the other hybrids' 5 to 16% too wide. Oxides' gaps may be further off.", "relaxation_energies": "Missed. 20 were too large by 0.17 eV on average (53% of the measured mean), as an offset and not a factor, and the other hybrids' were larger still. In GaN about 0.07 eV of that comes from how the measured ones are defined. Changes within a host were good to 28%, and those over 0.1 eV had the right sign in 96% of pairs. Ten phonon energies were 37% too low, largely as they leave out the ions beyond the cell.", "light": "Missed. All 16 energies were too low, by 0.45 eV on average (17%; DD-r²SCAN's missed by 12% and HISS's by 11%) and by up to 1.3 in ZnO, though changes over 0.2 eV within a host all had the right sign. Ten widths in GaN were within 11% on average, but their order was unreliable.", "cross_sections": "Missed badly. 30 of 44 got a value. The 16 that release under three times their relaxation energy were off by a median factor of 10, and by up to 10⁵. The other 14 were off by a median factor of about 6,000, and by up to 10¹⁰ or more, nearly all too low, as were all 7 at attractive centres.", "barriers": "Missed. The cross-sections' own had a value for only 11, which missed by 0.02 eV on average, or as much as their size. Of the 16 classical barriers on the curves, 8 were under 0.1 eV, and the rest were 0.12 to 2.3 eV. So a high barrier or a small cross-section here doesn't show that the real capture is slow."}, "known_error": "A random sample, of 69 levels of 25 defects, was repeated in HSE06 in a cell about twice as large, at one k-point. In gaps over 2 eV the levels moved by 0.3% of the gap on average, the relaxation energies by 1.5% of their mean and the barriers by 5% of theirs. In narrower gaps those were 1.3%, 7% and 27%, the last mostly in a few cases. Cross-sections typically moved under twofold, but at worst by over 10⁵ (in Ge). By the later, fuller set of those repeats, about one in nine distances between the minima, and one in seven Huang–Rhys factors, moved by 10% or more. Searching 26 crossings in all coordinates changed their barriers by about 20% of their mean, and lowered 5 by over 0.1 eV. In a small cell, VASP's HSE06 repeated 172 sums of the two relaxation energies to 0.3% of their mean in the wider gaps, and to 0.5% in the narrower. In one more it ended in another electronic state, and was 55% higher. A barrier that rests on an extended curve is rough. Searching 47 defects again, with three times the random moves, found a state that was over 0.1 eV lower at 5 of their 154 stable charges (3%), all in oxides.", "definitions": "Q is the mass-weighted distance along the straight line from the higher charge's minimum (x = 0) to the lower's (x = 1). A charge's relaxation energy is its energy at the other's structure above its own minimum. Its phonon energy is from the cell's curvature along Q about that minimum, and its Huang–Rhys factor counts the phonons in its relaxation. A barrier on the curves is the least classical energy at which the two states meet, with the carrier at its band's edge. Tunnelling or a crossing off the line can make a real activation energy far lower, and a repulsive centre's field adds to it. Marcus's is (released − λ)²/4λ, for the mean relaxation energy λ, where the two are within twofold. A capture is inverted if it releases more than the final charge's relaxation energy. Light's energies are vertical ones, between the level and that band's edge. They're given where they lie in the gap and both charges keep the carrier on the defect, and don't show that it glows. A width is at half height, for a Gaussian. It takes one vibration along the line for all those in the cell, and so is narrower than they would give wherever soft and stiff ones both take part. A cross-section is for direct capture by many phonons alone, into one final structure, and is the coefficient over √(3kT/m), with the density-of-states mass. It leaves out capture through excited or hydrogen-like states, other vibrations, Auger capture and light, so a real one can be far larger. The carrier is taken to be in its band, though many oxides trap holes by themselves. A host's atom between the sites, with an empty site beside it, has sometimes just swung aside by about 1 Å, with its bonds whole. A small v is a vacancy.", "notes_with_values_in_HSE06_unless_they_name_another_method": ["Some of these results are doubtful; see the notes after them."], "band_gap_eV": {"HSE06": 2.42, "DD-r²SCAN": 2.81, "HISS": 2.86, "r²SCAN": 1.88}, "level_above_valence_band_eV": {"HSE06": 2.14, "DD-r²SCAN": 2.28, "HISS": 2.45, "r²SCAN": 1.69}, "distance_between_the_minima_u½Å": {"HSE06": 2.89, "DD-r²SCAN": 2.75, "HISS": 2.53, "r²SCAN": 2.85}, "longest_move_of_an_atom_Å": {"HSE06": 0.1, "DD-r²SCAN": 0.1, "HISS": 0.09, "r²SCAN": 0.1}, "part_of_each_relaxation_energy_from_ions_beyond_the_cell_eV": 0.06, "states": [{"charge": 0, "net_spin_μB": 4, "structure_in_HSE06": "One Cr lies on a 4-fold site of Zn, with 4 Se at 2.51 to 2.52 Å.", "relaxation_energy_eV": {"HSE06": 0.22, "DD-r²SCAN": 0.21, "HISS": 0.22, "r²SCAN": 0.19}, "phonon_energy_meV": {"HSE06": 12, "DD-r²SCAN": 13, "HISS": 14, "r²SCAN": 12}, "Huang_Rhys_factor": {"HSE06": 15.0, "DD-r²SCAN": 13.0, "HISS": 13.0, "r²SCAN": 13.0}}, {"charge": -1, "net_spin_μB": 5, "structure_in_HSE06": "One Cr lies on a 4-fold site of Zn, with 4 Se at 2.54 Å.", "relaxation_energy_eV": {"HSE06": 0.22, "DD-r²SCAN": 0.23, "HISS": 0.23, "r²SCAN": 0.21}, "phonon_energy_meV": {"HSE06": 13, "DD-r²SCAN": 14, "HISS": 15, "r²SCAN": 12}, "Huang_Rhys_factor": {"HSE06": 15.0, "DD-r²SCAN": 14.0, "HISS": 13.0, "r²SCAN": 14.0}}], "electron_capture": {"reaction": "Cr_Zn(0) + e⁻ → Cr_Zn(-1)", "centre": "neutral", "energy_released_eV": {"HSE06": 0.28, "DD-r²SCAN": 0.53, "HISS": 0.41, "r²SCAN": 0.18}, "barrier_on_the_curves_eV": {"HSE06": 0.0, "HISS": 0.03, "r²SCAN": 0.0}, "Marcus's_barrier_eV": {"HSE06": 0.0, "DD-r²SCAN": 0.11, "HISS": 0.04, "r²SCAN": 0.0}, "emitted_light_eV": {"HSE06": 0.06, "DD-r²SCAN": 0.3, "HISS": 0.18}, "its_width_at_0_K_eV": {"DD-r²SCAN": 0.15}, "absorbed_light_that_frees_the_carrier_eV": {"HSE06": 0.5, "DD-r²SCAN": 0.74, "HISS": 0.63, "r²SCAN": 0.37}, "no_cross_section": "No usable electron–phonon coupling was obtained."}, "hole_capture": {"reaction": "Cr_Zn(-1) + h⁺ → Cr_Zn(0)", "centre": "attractive", "energy_released_eV": {"HSE06": 2.14, "DD-r²SCAN": 2.28, "HISS": 2.45, "r²SCAN": 1.69}, "barrier_rests_on_an_extended_curve_in": "HSE06, DD-r²SCAN, HISS and r²SCAN", "barrier_on_the_curves_eV": {"HSE06": "over 2.5", "DD-r²SCAN": "over 2.5", "HISS": "over 2.5", "r²SCAN": "over 2.5"}, "Marcus's_barrier_eV": {"HSE06": "over 2.5", "DD-r²SCAN": "over 2.5", "HISS": "over 2.5", "r²SCAN": "over 2.5"}, "emitted_light_eV": {"HSE06": 1.92, "DD-r²SCAN": 2.07, "HISS": 2.23, "r²SCAN": 1.5}, "its_width_at_0_K_eV": {"HSE06": 0.15, "HISS": 0.15, "r²SCAN": 0.13}, "absorbed_light_that_frees_the_carrier_eV": {"HSE06": 2.36, "DD-r²SCAN": 2.51, "HISS": 2.68}, "doubts_on_the_cross_section": "In HSE06 the capture releases over three times its relaxation energy, where one vibration gives far too little, and other routes usually take over. An attractive centre often captures much faster through its hydrogen-like states.", "direct_multiphonon_cross_section_at_300_K_cm²": {"HSE06": "under 1e-24", "DD-r²SCAN": "under 1e-24", "HISS": "under 1e-24", "r²SCAN": "under 1e-24"}, "in_HSE06": {"coupling_eV_per_u½Å": 0.0012, "coupling_taken_at": "Cr_Zn(0)", "Sommerfeld_factor_at_300_K": 9.2}}, "agreement_between_methods": {"the_level_lies": {"in the gap's upper half": "HSE06, DD-r²SCAN, HISS and r²SCAN"}, "the_lower_barrier_on_the_curves_is": {"the electron's": "HSE06, DD-r²SCAN, HISS and r²SCAN"}, "the_electron's_capture_is": {"inverted": "HSE06, DD-r²SCAN and HISS", "not inverted": "r²SCAN"}, "the_hole's_capture_is": {"inverted": "HSE06, DD-r²SCAN, HISS and r²SCAN"}, "range_of_λ_among_the_hybrids_as_percent_of_its_mean": 5}, "atoms_in_HSE06": {"orbital_that_takes_the_carrier": "By Löwdin's projections at x = 0.5 and one k-point, which can make like atoms differ, it has 74% on Cr1 (mostly d), and 1% on the half of the atoms that is furthest from the defect.", "bonds_and_near_distances_that_change_most_Å_from_0_to_-1": ["Zn4–Se1 2.459 → 2.408", "Zn3–Se1 2.459 → 2.409", "Zn1–Se2 2.458 → 2.409", "Zn2–Se3 2.458 → 2.409", "Zn5–Se2 2.456 → 2.408", "Zn6–Se3 2.456 → 2.408"], "columns": "atom | place at x = 0, in Å from the defect's middle | move to x = 1, in Å | moments at x = 0 and 1, in μB | Bader charges likewise", "nearest_atoms": ["Cr1 | 0.00 0.00 0.00 | -0.01 0.00 0.00 | 3.71 4.33 | 1.15 0.76", "Se1 | -1.38 1.48 -1.48 | -0.09 -0.01 0.01 | 0.04 0.09 | -0.93 -0.92", "Se2 | 1.38 -1.48 -1.49 | 0.09 0.01 0.02 | 0.04 0.09 | -0.93 -0.92", "Se3 | 1.38 1.49 1.48 | 0.09 -0.02 -0.01 | 0.04 0.09 | -0.93 -0.92", "Se4 | -1.39 -1.49 1.49 | -0.08 0.02 -0.02 | 0.04 0.09 | -0.93 -0.92", "Zn1 | 2.81 -2.84 -0.01 | 0.03 0.01 -0.01 | 0.01 0.02 | 0.85 0.85", "Zn2 | 2.81 0.01 2.84 | 0.03 0.01 -0.01 | 0.01 0.02 | 0.85 0.85", "Zn3 | -2.81 2.84 -0.01 | -0.03 -0.01 -0.01 | 0.01 0.02 | 0.85 0.85", "Zn4 | -2.81 0.01 -2.84 | -0.03 0.01 0.01 | 0.01 0.02 | 0.85 0.85", "Zn5 | 2.81 -0.01 -2.84 | 0.02 -0.01 0.01 | 0.01 0.02 | 0.85 0.85", "Zn6 | 2.81 2.84 0.01 | 0.02 -0.01 0.01 | 0.01 0.02 | 0.85 0.85", "Zn7 | 0.02 2.89 -2.89 | -0.05 -0.06 0.06 | 0.01 0.02 | 0.85 0.85", "Zn8 | -0.03 -2.90 -2.89 | 0.05 0.06 0.06 | 0.01 0.02 | 0.85 0.85", "Zn9 | -0.03 2.89 2.90 | 0.05 -0.06 -0.06 | 0.01 0.02 | 0.85 0.85"]}, "curves_in_HSE06": {"columns": "x | Q in u½Å | the cell's energy in eV above its own minimum, of Cr_Zn(0) | of Cr_Zn(-1). Brackets mark a point that the curve leaves out, as one charge's electrons are changing their state there or before it, and a dash one that wasn't obtained.", "points": ["-4.30 | -12.46 | 2.585 | –", "-3.10 | -8.98 | 1.388 | (2.247)", "-1.99 | -5.77 | 0.590 | 1.389", "-0.94 | -2.73 | 0.136 | 0.604", "0.00 | 0.00 | 0.000 | 0.164", "0.25 | 0.72 | 0.010 | 0.093", "0.50 | 1.45 | 0.039 | 0.042", "0.75 | 2.17 | 0.089 | 0.010", "1.00 | 2.89 | 0.159 | 0.000", "1.92 | 5.55 | (0.487) | 0.144", "2.87 | 8.29 | – | 0.607", "3.81 | 11.03 | – | 1.407", "4.80 | 13.88 | – | 2.606"]}, "host_crystal": {"primitive_cell_Å": ["2.8333 -2.8333 0.0000", "-2.8333 0.0000 -2.8333", "2.8333 2.8333 0.0000"], "supercell_matrix": [[-3, 0, 3], [-3, 0, -3], [-3, -6, -3]], "nearest_image_Å": 17, "means_over_directions_in_r²SCAN": {"optical_permittivity": 6.41, "static_permittivity": 9.46, "mean_longitudinal_optical_phonon_meV": 31}, "masses_of_one_band_and_valley_in_HSE06": {"electron": {"density_of_states": 0.13, "harmonic_mean": 0.13}, "hole": {"density_of_states": 0.92, "harmonic_mean": 0.28}}}, "notes_on_the_results": {"notes_with_values_in_HSE06_unless_they_name_another_method": ["In DD-r²SCAN the carrier changes its orbital on the defect between the minima. The curves keep to one orbital, so barriers beyond that change are less sure."]}, "run_times": ["HSE06 relaxation and search for lower electronic states in our DFT code, 3 runs (216 atoms): 60 to 140 s each on one H100.", "HSE06 in our DFT code: both charges' relaxations, the points of both curves, and the searches for lower electronic states (216 atoms): 718 s on one H100.", "HSE06 relaxation of the perfect supercell, and band edges in the primitive cell, in our DFT code (216 atoms): 18 s on one H100.", "HSE06 electron–phonon couplings with the band edges in our DFT code (216 atoms): 254 s on one H100.", "DD-r²SCAN in our DFT code: both charges' relaxations, the points of both curves, and the searches for lower electronic states (216 atoms): 1,007 s on one H100.", "DD-r²SCAN relaxation of the perfect supercell, and band edges in the primitive cell, in our DFT code (216 atoms): 18 s on one H200.", "HISS in our DFT code: both charges' relaxations, the points of both curves, and the searches for lower electronic states (216 atoms): 865 s on one H100.", "HISS relaxation of the perfect supercell, and band edges in the primitive cell, in our DFT code (216 atoms): 29 s on one H100.", "r²SCAN in our DFT code: both charges' relaxations, the points of both curves, and the searches for lower electronic states (216 atoms): 6,306 s on 32 vCPUs (AMD EPYC 9755).", "r²SCAN relaxation of the perfect supercell, and band edges in the primitive cell, in our DFT code (216 atoms): 65 s on 32 vCPUs (Intel Xeon)."]}